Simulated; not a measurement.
{"material": "amorphous Si₃₆H₂₇B₂₁N₁₆ at 2.011 g/cm³", "nominal_atomic_percent": {"B": 21.0, "H": 27.0, "N": 16.0, "Si": 36.0}, "how_its_cells_were_made": "Learned potentials (NEPs) cooled 6 melts of about 123 atoms (starting temperature 2900 to 3400 K) at 6.3 to 30 K/ps, at the stated density. Of several coolings of each, the amorphous one of lowest energy was annealed by the learned potential PET-MAD. The amorphous ones were 5 from NEP89 and 1 from the NEP fitted to PBEsol. VASP, in r²SCAN+rVV10 without spin, then relaxed each glass's atoms at 0 K. Springs hindered gas molecules from forming while it was hot. The density is an input. So fast a quench leaves far more dangling bonds than a real film has, and the composition may really crystallise or unmix.", "cell": "Number 3 of 5. One cell's values scatter about the glass's.", "atoms_in_the_cell": {"B": 26, "H": 33, "N": 19, "Si": 44}, "structure": {"method": "A learned potential's quench, last relaxed in r²SCAN+rVV10 by our DFT code.", "cubic_cell_side_angstrom": 11.446, "positions_angstrom": {"B": [[8.19, 10.45, 0.45], [7.59, 9.87, 9.61], [10.42, 3.59, 3.62], [0.45, 1.55, 3.64], [1.48, 3.6, 3.11], [7.48, 8.13, 11.4], [8.53, 10.75, 3.68], [9.88, 5.13, 3.06], [2.56, 8.88, 11.15], [10.65, 6.09, 5.41], [7.86, 8.91, 2.31], [2.54, 2.54, 0.88], [9.26, 7.42, 3.85], [4.88, 1.48, 2.74], [3.54, 5.81, 1.04], [6.92, 5.55, 4.95], [6.21, 8.11, 5.23], [7.22, 1.41, 3.63], [9.57, 1.39, 4.57], [8.21, 3.45, 4.69], [5.99, 3.59, 3.64], [8.42, 6.63, 1.65], [6.18, 10.72, 2.91], [3.84, 3.8, 2.43], [7.0, 5.51, 11.43], [5.25, 5.81, 2.97]], "H": [[9.5, 10.39, 6.74], [11.09, 8.45, 3.53], [5.48, 3.23, 0.26], [5.14, 8.26, 0.94], [9.55, 10.19, 3.94], [9.2, 8.22, 4.74], [1.22, 5.73, 2.58], [10.52, 10.63, 1.94], [3.44, 2.98, 0.18], [2.81, 5.11, 0.39], [10.17, 7.06, 9.3], [8.5, 11.27, 1.24], [6.62, 9.13, 5.74], [4.09, 3.75, 5.98], [11.18, 3.08, 7.42], [11.2, 8.98, 0.49], [10.75, 7.19, 5.92], [9.71, 9.32, 8.79], [1.79, 4.34, 4.02], [5.08, 1.84, 5.16], [10.78, 0.95, 4.23], [7.32, 10.24, 8.49], [2.55, 9.46, 10.11], [0.69, 0.71, 2.79], [8.77, 1.68, 1.86], [5.84, 10.51, 0.41], [6.51, 4.91, 0.94], [0.4, 10.6, 4.07], [5.48, 6.97, 2.81], [6.51, 4.03, 8.56], [5.22, 10.1, 2.57], [7.59, 11.35, 6.19], [5.82, 5.11, 6.9]], "N": [[7.42, 10.01, 3.17], [8.31, 10.74, 10.5], [4.21, 5.19, 2.17], [6.07, 0.71, 3.1], [0.18, 2.93, 3.21], [8.46, 0.71, 3.85], [7.11, 2.79, 4.02], [7.78, 9.18, 0.9], [9.54, 2.86, 4.55], [7.95, 4.65, 5.43], [2.48, 3.33, 2.18], [4.89, 2.93, 2.94], [7.13, 8.58, 10.04], [6.0, 5.03, 3.92], [9.12, 5.38, 1.82], [6.93, 6.93, 5.52], [8.49, 7.66, 2.67], [7.58, 6.82, 0.46], [10.04, 6.22, 4.01]], "Si": [[4.34, 4.98, 6.79], [0.66, 9.17, 4.33], [4.43, 9.2, 8.12], [1.64, 11.07, 6.84], [1.88, 0.3, 9.1], [0.06, 0.45, 10.58], [1.03, 5.48, 6.14], [0.54, 9.04, 6.66], [2.45, 8.02, 7.66], [3.42, 0.79, 1.47], [4.09, 11.12, 9.38], [4.4, 1.58, 8.09], [1.3, 3.23, 6.8], [9.69, 8.87, 7.37], [8.58, 1.79, 8.28], [3.85, 10.24, 6.11], [5.29, 5.9, 10.27], [4.26, 8.39, 4.68], [1.86, 6.9, 1.92], [3.11, 6.69, 5.87], [1.56, 6.12, 8.46], [7.84, 7.15, 7.08], [1.65, 1.43, 5.36], [2.6, 8.67, 3.16], [10.7, 4.24, 10.43], [0.89, 7.88, 0.07], [3.51, 4.88, 8.98], [1.02, 2.6, 10.93], [8.95, 0.48, 6.41], [5.04, 0.21, 11.38], [2.4, 2.77, 8.86], [6.29, 2.12, 11.13], [4.03, 7.61, 0.18], [6.42, 2.57, 8.83], [3.98, 1.12, 5.83], [0.25, 10.55, 1.04], [8.45, 2.17, 0.5], [9.88, 3.73, 8.24], [9.23, 0.76, 10.23], [6.18, 7.69, 8.85], [2.5, 10.11, 1.36], [8.75, 4.42, 0.32], [9.18, 5.27, 6.57], [11.34, 6.42, 9.99]]}}, "density": {"method": "It's an input.", "g_per_cm3": 2.01}, "pressure": {"method": "The static pressure at that density, in r²SCAN+rVV10 by our DFT code.", "known_error": "It was within 1.5 GPa of VASP's in 19 films. It depends on the quench, and isn't a prediction of a deposited film's stress.", "gpa": 1.1}, "thermal_conductivity": {"method": "Calculated by the harmonic theory of Allen and Feldman, in r²SCAN+rVV10 without spin, by our plane-wave PAW DFT code. That relaxed the cell's atoms again at its volume, to 0.003 eV/Å, and found its force constants by perturbation theory, at 500 eV and the k-point (¼, ¼, ¼). They were interpolated to 4×4×4 wavevectors, with the long-ranged forces of the Born charges. A mode's diffusivity sums its couplings to the others by the heat flux, and we gave that sum's delta function a Gaussian's standard deviation of 1.5 meV, which is four spacings of the lower half of the modes. The modes have Bose–Einstein statistics, and the structure is frozen at every temperature. Anharmonicity, the long free paths of sound waves, any electrons' heat and a film's interfaces are left out.", "known_error": "It failed its check, and can read far too low. For 17 films of silicon nitride, silicon and carbon at room temperature, it gave a median 0.7 of the measured value, and 0.4 to 1.0 for eight in ten. It told them apart no better than one constant does. Hydrogenated silicon came out at a third of the measured value, and a bulk diamond-like carbon at under a tenth. Three carbon films read 0.8 to 1.5 at room temperature, and 0.4 to 0.9 at 100 K.", "cautions": ["Some of these results are doubtful; see the notes after them."], "at_300_k_w_per_m_k": 0.65, "along_x_y_and_z_at_300_k_w_per_m_k": [0.649, 0.795, 0.506], "by_temperature_w_per_m_k": {"100 K": 0.347, "150 K": 0.469, "200 K": 0.552, "250 K": 0.609, "300 K": 0.65, "400 K": 0.704, "500 K": 0.736, "600 K": 0.757}, "notes_on_the_results": {"cautions": ["In this cell, halving or doubling the Gaussian changes the value at 100 K by 10%."]}}, "dielectric_response": {"method": "Perturbation theory in r²SCAN+rVV10 by our DFT code, on a shifted 2×2×2 mesh, with the ions' part from the harmonic modes at Γ. One soft mode can dominate that part in a cell.", "known_error": "These weren't checked against measurements, and defect levels in a quenched cell's gap can inflate them. In 16 cells the electronic constant was a median 7% above that of a method in VASP, and the static one 11%.", "electronic_dielectric_constant": 9.84, "static_dielectric_constant": 12.6, "mean_born_charges_e": {"B": 1.68, "H": -0.57, "N": -2.56, "Si": 0.55}}, "notes_on_the_results": {"remarks": ["One melt gave no relaxation. The relaxation stalled."]}, "run_times": ["r²SCAN+rVV10 relaxation, perturbation theory with a field and Allen–Feldman sums in our DFT code (122 atoms): 904 s on 16 vCPUs (AMD EPYC)."]}